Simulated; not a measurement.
{"formula": "CsRb2NpCl6", "space_group": "P2_1/c", "property": "relaxed structure and formation energy", "method": {"name": "r²SCAN+U (U = 1 eV on Np)", "program": "dft", "known_error": "On 18 oxides and halides of Np and Pu in our tests, each left out of the fit of its elements' energies, it missed measured formation enthalpies by 0.04 eV per atom on average, but, partly against estimated enthalpies, it put some halides 0.05 to 0.27 too low."}, "notes": ["A learned potential took the relaxation's first steps, and DFT finished it. No distortion of lower symmetry was looked for, except any that an order of spins or orbitals brings, so the crystal may be unstable against one.", "The values with spin–orbit coupling rest on a further run, with no atom moved and the spins started along c. All the others leave it out.", "The hull is built from a list of measured and predicted phases of these elements, in the same method. Most of those were relaxed by a learned potential and then loosely by DFT, which in a few left the potential's cell as it was.", "The energies of the metals with a U, and of O₂, F₂ and Cl₂, each have a shift that is fitted to measured formation enthalpies.", "In our tests on halides, partly against estimated enthalpies, the method favoured trivalent Np too much, by up to 0.25 eV per atom, which bears on the energy above the hull.", "A label such as Cl1 counts that element's sites, in the structure's order.", "The formation energy is relative to bcc Cs, bcc Rb, Np's fitted energy and Cl₂'s fitted energy.", "Our list of phases has no other structure of this formula, so none was compared.", "The moments on neptunium are the spins alone, without the orbital moment, which opposes the spin and is usually as large or larger. The real moments on neptunium, and their order, may be quite different, or they may vanish.", "Neptunium has no stable isotope, so this crystal is radioactive.", "The formation energy isn't corrected for spin–orbit coupling.", "In our tests on NpO₂ and PuO₂, the gap in r²SCAN+U was 0.9 to 1.4 eV too narrow (against the measured gaps in McCleskey et al., J. Appl. Phys. 113, 013515, 2013).", "r²SCAN+U can choose the wrong magnetic order, or give one to a crystal that really has none."], "caution": "Some of these results are doubtful; see the notes after them.", "structure": {"cell": {"a": 7.85, "b": 8.565, "c": 13.992, "beta": 127.72}, "sites": [["Cs", "2a", 0, 0, 0], ["Rb", "4e", 0.2658, 0.0722, 0.7364], ["Np", "2d", 0.5, 0, 0.5], ["Cl", "4e", 0.1302, 0.0858, 0.2776], ["Cl", "4e", 0.2697, 0.6687, 0.053], ["Cl", "4e", 0.4416, 0.2374, 0.0938]], "relaxed_in": "r²SCAN+U (U = 1 eV on Np)", "before_relaxation": {"source": "a calculated one from the Alexandria database", "space_group": "P2_1/c", "cell": {"a": 7.977, "b": 8.458, "c": 13.925, "beta": 124.58}, "sites": [["Cs", "2a", 0, 0, 0], ["Rb", "4e", 0.2793, 0.071, 0.7498], ["Np", "2d", 0.5, 0, 0.5], ["Cl", "4e", 0.1461, 0.0668, 0.2861], ["Cl", "4e", 0.3001, 0.6781, 0.0693], ["Cl", "4e", 0.4234, 0.2322, 0.0821]]}}, "values": {"formation_energy_eV_per_atom": -2.334, "energy_above_hull_meV_per_atom": 31, "band_gap_eV": 2.86, "gap_is_direct": true, "least_direct_gap_eV": 2.86, "density_g_per_cm3": 3.36, "volume_Å3_per_atom": 37.21, "magnetic_order": "ferromagnetic", "kind_of_order_is_decided_in_this_method": false, "net_moment_μB_per_formula_unit": 4.0, "band_gap_with_spin_orbit_eV": 2.8, "dimensions_of_bonding": 3, "is_polar": false, "nearest_neighbours_Å": {"Np–Cl": 2.75, "Rb–Cl": 3.28, "Cs–Cl": 3.34}, "neighbours": {"Cs": "6 Cl (2 at 3.34, 2 at 3.44 and 2 at 3.51 Å) [CsCl₆ octahedron, angles 77 to 103°]", "Rb": "7 Cl at 3.28 to 3.73 Å", "Np": "6 Cl (2 at 2.75, 2 at 2.76 and 2 at 2.78 Å) [NpCl₆ octahedron]", "Cl1": "1 Np at 2.76 Å, 2 Rb at 3.28 and 3.29 Å and 1 Cs at 3.44 Å", "Cl2": "1 Np at 2.75 Å, 3 Rb (1 at 3.31, 1 at 3.71 and 1 at 3.73 Å) and 1 Cs at 3.34 Å", "Cl3": "1 Np at 2.78 Å, 2 Rb at 3.36 and 3.45 Å and 1 Cs at 3.51 Å"}, "lowest_mixture_of_other_formulas": [{"formula": "Rb2NpCl5", "space_group": "Pnma", "share_of_atoms": 0.533, "formation_energy_eV_per_atom": -2.394, "structure_is_by_analogy": true}, {"formula": "Cs3NpCl6", "space_group": "C2/c", "share_of_atoms": 0.333, "formation_energy_eV_per_atom": -2.379, "structure_is_by_analogy": true}, {"formula": "RbCl", "space_group": "Fm-3m", "share_of_atoms": 0.133, "formation_energy_eV_per_atom": -2.213, "structure_is_from": "the Materials Project"}], "energy_above_that_mixture_meV_per_atom": 31}, "notes_on_the_results": {"notes": ["The magnetic order is undecided, since the lowest states are too close to rank with confidence. The spins lie 7.8 Å or more apart and hardly couple, so they would be paramagnetic at all but the lowest temperatures.", "Occupations of the f shells' natural orbitals, out of 1 for each spin, with U = 1 eV on Np: Np, majority 1.00 × 4, 0.04, 0.03, 0.01 and minority 0.04, 0.03 × 2, 0.01 × 3, 0.00. These 5f orbitals are found without spin–orbit coupling, which would mix them, so the real states are combinations of them.", "The electrons with a U may settle in several states, and this is the lowest that a search found in this cell.", "The band gap is direct, at Γ. Both edges of the gap belong to the majority spin. The conduction bands are as low at the zone-boundary point k = (0.5, 0, −1), to within 0.01 eV. Here k is in the reciprocal axes of the conventional cell."]}, "run_times": {"relaxation_and_ground_state": ["The learned potential PET-OMat, first guess at the structure, which DFT may not use (20 atoms): 17 s on 4 vCPUs (Intel Xeon).", "r²SCAN+U single point, 9 runs (spin-polarised): from 11 s (20 atoms, 18 k-points, light settings) to 3.8 min (20 atoms, 18 k-points) on 16 vCPUs, summing to 10 min.", "r²SCAN+U single point, 4 runs (20 atoms, spin-polarised, light settings): from 61 s (8 k-points) to 90 s (16 k-points) on 4 vCPUs (Intel Xeon), summing to 4.9 min.", "r²SCAN+U single point (40 atoms, 30 k-points, spin-polarised): 7.8 min on 32 vCPUs (Intel Xeon).", "r²SCAN+U search for the lowest filling of the orbitals, 2 runs (20 atoms, 4 k-points, spin-polarised, light settings): 81 s to 6.5 min each on 4 vCPUs (Intel Xeon).", "r²SCAN+U relaxation, with its SCF unconverged (20 atoms, 18 k-points, spin-polarised, 9 steps): 3.7 min on 16 vCPUs (AMD EPYC).", "r²SCAN+U relaxation, 4 runs (spin-polarised): from 2.2 min (20 atoms, 60 k-points, 2 steps) to 39 min (20 atoms, 18 k-points, 18 steps) on 16 vCPUs (Intel Xeon), summing to 61 min.", "r²SCAN+U relaxation (40 atoms, 30 k-points, spin-polarised, 2 steps): 15 min on 32 vCPUs (Intel Xeon).", "r²SCAN+U single point with band energies, 3 runs (20 atoms, spin-polarised): from 27 s (12 k-points, bands at 15 k-points) to 2.2 min (64 k-points, bands at 59 k-points) on 16 vCPUs, summing to 3.4 min.", "r²SCAN+U+SOC single point with band energies (20 atoms, 12 k-points, bands at 15 k-points): 21 min on 16 vCPUs (Intel Xeon).", "Together these used 40 vCPU-hours."]}}